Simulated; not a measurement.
{"formula": "Hg3Ga2I2", "space_group": "P2/m", "property": "band gap", "method": {"name": "HSE06, without phonons or spin–orbit coupling, but for the values that name the coupling", "program": "dft", "known_error": "In our tests HSE06 closed several narrow gaps, of up to 0.3 eV, and an optical one of 0.75 eV. A zero can also be false where the real crystal has a lower symmetry."}, "notes": ["The calculation keeps the crystal's symmetry, so it could miss a gap that needs orbitals or charges to order, or atoms to pair."], "caution": "The crystal's structure or ground state is in some doubt; see the notes after the results.", "structure": {"cell": {"a": 5.196, "b": 3.988, "c": 10.892, "beta": 101}, "sites": [["Hg", "1a", 0, 0, 0], ["Hg", "2m", 0.245, 0, 0.4363], ["Ga", "2m", -0.1025, 0, 0.2256], ["I", "2n", 0.4935, 0.5, 0.7909]], "relaxed_in": "r²SCAN+rVV10", "starting_structure": "a calculated one from the Alexandria database"}, "values": {"band_gap_eV": 0.0, "band_gap_with_spin_orbit_eV": 0.0}, "ground_state": {"method": "r²SCAN+rVV10", "program": "dft", "energy_above_hull_meV_per_atom": 115, "band_gap_eV": 0.0, "band_gap_with_spin_orbit_eV": 0.0, "magnetic_order": "none"}, "notes_on_the_results": {"notes": ["When HSE06 is made self-consistent with spin–orbit coupling, there is still no gap.", "The remaining notes are on the crystal's structure and ground state.", "The crystal's relaxation moved far from the starting structure."]}, "run_times": {"this_property": ["HSE06 single point with band energies (7 atoms, 64 k-points, bands at 8 k-points): 57 s on 16 vCPUs (Intel Xeon).", "r²SCAN+SOC single point with band energies (7 atoms, 120 k-points, with a search for the band edges over many further k-points): 19 s on 16 vCPUs (Intel Xeon).", "HSE06+SOC single point with band energies (7 atoms, 64 k-points, bands at 3 k-points): 2.4 min on 32 vCPUs (Intel Xeon).", "r²SCAN single point (7 atoms, 48 k-points): 11 s on 4 vCPUs (Intel Xeon).", "r²SCAN single point (7 atoms, 448 k-points): 15 s on 16 vCPUs (Intel Xeon).", "r²SCAN single point with band energies (7 atoms, 210 k-points, bands at 306 k-points): 19 s on 16 vCPUs (Intel Xeon).", "Together these used 1.8 vCPU-hours."]}}